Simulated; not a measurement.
{"formula": "Mn6ZnGe6", "space_group": "P6/mmm", "property": "electric field gradients and quadrupole couplings", "method": {"name": "r²SCAN", "program": "dft", "known_error": "In our tests on 74 crystals, none a known magnet or with a U, 83 quadrupole couplings lay typically 10% from the measured ones, but small ones can be far off, and in four salts with nearly degenerate d orbitals Fe's Mössbauer splittings were mostly 1.6 to 3 times too large."}, "notes": ["The gradients are for atoms at rest. Vzz is the tensor's principal value of largest size. A coupling is the size of eQVzz/h, for the isotope's tabulated quadrupole moment Q (Stone, IAEA, INDC(NDS)-0833, 2021). A site's number counts its element's sites in the structure's order.", "The gradients are those of the magnetic state, whose order, uneven filling of the orbitals or slight distortion can give a site a gradient or an asymmetry that the structure's symmetry forbids. Where it makes a site's atoms differ, the largest is given. An NQR line leaves out the hyperfine field of that order, which would split it.", "The remaining notes are on the crystal's structure and ground state.", "r²SCAN can give a metal moments that are too large, or that the real one lacks, and can choose the wrong order."], "caution": "Some of these results are doubtful; see the notes after them.", "structure": {"cell": {"a": 5.15, "c": 8.177}, "sites": [["Mn", "6i", 0.5, 0, 0.2509], ["Zn", "1a", 0, 0, 0], ["Ge", "2c", "1/3", "2/3", 0], ["Ge", "2d", "1/3", "2/3", 0.5], ["Ge", "2e", 0, 0, 0.3107]], "relaxed_in": "r²SCAN", "starting_structure": "a guess, made by putting other elements into another crystal's structure, and relaxing or resizing it with learned potentials"}, "values": {"sites": {"Mn": {"Vzz_1e21_V_per_m2": -6.11, "asymmetry": 0.33, "Vzz_axis": "at right angles to c", "isotope": "55Mn", "quadrupole_coupling_size_MHz": 48.7, "highest_NQR_line_MHz": 14.3}, "Zn": {"Vzz_1e21_V_per_m2": -4.45, "asymmetry": 0.0, "isotope": "67Zn", "quadrupole_coupling_size_MHz": 13.1, "highest_NQR_line_MHz": 3.94}, "Ge1": {"Vzz_1e21_V_per_m2": -16.8, "asymmetry": 0.0, "isotope": "73Ge", "quadrupole_coupling_size_MHz": 79.7, "highest_NQR_line_MHz": 13.3}, "Ge2": {"Vzz_1e21_V_per_m2": -16.7, "asymmetry": 0.0, "isotope": "73Ge", "quadrupole_coupling_size_MHz": 79.0, "highest_NQR_line_MHz": 13.2}, "Ge3": {"Vzz_1e21_V_per_m2": 9.04, "asymmetry": 0.0, "isotope": "73Ge", "quadrupole_coupling_size_MHz": 42.8, "highest_NQR_line_MHz": 7.14}}}, "ground_state": {"method": "r²SCAN", "program": "dft", "energy_above_hull_meV_per_atom": 102, "magnetic_order": "ferromagnetic", "kind_of_order_is_decided_in_this_method": false}, "notes_on_the_results": {"notes": ["By Löwdin's projections, Mn's d orbitals hold 5.88 electrons, and dxy + dx²−y² − (dxz + dyz)/2 − dz² is −0.16, with z along the axis of Vzz. These counts move charge from anions to cations, so they compare only between sites with like neighbours, and to about 0.03 electron. A positive imbalance makes Vzz more positive, but uneven p orbitals, which aren't counted, often outweigh it.", "At Zn, Ge1, Ge2 and Ge3, a coarser mesh of k-points may change the gradient by up to a quarter, or by 0.04 × 10²¹ V/m² where it is small.", "The remaining notes are on the crystal's structure and ground state.", "The magnetic order is undecided, since the lowest states are too close to rank with confidence."]}, "run_times": {"this_property": ["r²SCAN single point with electric field gradients, 2 runs (13 atoms, spin-polarised): 43 s (600 k-points) and 65 s (1,176 k-points) on 16 vCPUs (Intel Xeon).", "r²SCAN single point (13 atoms, 600 k-points, spin-polarised): 24 s on 16 vCPUs (AMD EPYC).", "Together these used 35 vCPU-minutes."]}}